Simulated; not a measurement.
{"formula": "Zr6NbBi2", "space_group": "P-62m", "property": "plasma frequency and Fermi velocity", "method": {"name": "r²SCAN", "program": "The DFT code and BoltzTraP2 26.3.1", "known_error": "In our tests on 28 metals, its plasma frequencies missed the measured ones by 13% in the median and were mostly too high, most of all in the magnets Fe and FeSn, at 1.7 and 2.6 times the measured."}, "notes": ["BoltzTraP2 interpolated the bands from 247 irreducible k-points. The sums over the Fermi surface are at 300 K, without spin–orbit coupling. The plasma frequency is Drude's, unscreened. All electrons are taken to have one mean free path λ, which isn't calculated. Correlations that make electrons heavier are left out."], "values": {"plasma_frequency_eV": 2.07, "rms_fermi_velocity_1e5_m_per_s": 2.24, "resistivity_times_mean_free_path_1e-16_ohm_m2": 27.4, "lowest_plasma_frequency_eV": 2.06, "highest_plasma_frequency_eV": 2.1, "resistivity_times_mean_free_path_along_best_axis_1e-16_ohm_m2": 24.9, "resistivity_times_mean_free_path_along_worst_axis_1e-16_ohm_m2": 28.9}, "structure": {"cell": {"a": 7.958, "c": 3.81}, "sites": [["Zr", "3f", 0.3981, 0, 0], ["Zr", "3g", 0.754, 0, 0.5], ["Nb", "1a", 0, 0, 0], ["Bi", "2d", "1/3", "2/3", 0.5]], "relaxed_in": "r²SCAN", "starting_structure": "a calculated one from the Alexandria database"}, "ground_state": {"method": "r²SCAN", "program": "dft", "energy_above_hull_meV_per_atom": 24, "magnetic_order": "none"}, "notes_on_the_results": {"notes": ["The plasma frequency is 2.06 eV in the ab plane and 2.10 along c, with a root mean square of 2.07. On their own k-mesh, these sums have 0.76 states per eV and atom at the Fermi level.", "The resistivity times λ is 28.9 × 10⁻¹⁶ Ω m² in the ab plane and 24.9 along c, with a harmonic mean of 27.4."]}, "run_times": {"this_property": ["r²SCAN single point with band energies (9 atoms, 250 k-points, bands at 49 k-points): 13 s on 4 vCPUs (AMD EPYC).", "r²SCAN single point with band energies, 4 runs (9 atoms, 250 k-points): from 9 s (bands at 108 k-points) to 22 s (bands at 320 k-points) on 16 vCPUs (AMD EPYC), summing to 67 s.", "BoltzTraP2, band interpolation and Boltzmann transport, 3 runs (9 atoms, 6 bands): from 3 s (247 irreducible k-points) to 4 s (108 irreducible k-points) on 4 vCPUs (AMD EPYC), summing to 11 s.", "Together these used 19 vCPU-minutes."]}}